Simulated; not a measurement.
{"formula": "Hf2(CN2)N2", "space_group": "P-3m1", "property": "point defect", "of": {"defect": "N vacancy", "site": ["N", "2d", "1/3", "2/3", 0.6057]}, "method": {"name": "HSE06 supercell at one k-point, with the atoms held where r²SCAN left them after a search in PBEsol, and corrected for its size", "program": "VASP 6.6.1, with our DFT code for the band gap and the permittivities, and pydefect 0.10.1 for the correction", "known_error": "Seven anion vacancies' levels were 0.5 eV from measured ones on average."}, "notes": ["VASP then ran HSE06 on seven of the defect's structures and on the perfect cell, with the atoms held. Those are the states that were stable in r²SCAN or might become so, and the hybrid hasn't tested any other charge. The valence-band top is the perfect cell's highest level, moved by r²SCAN's step from its k-point to the true top, and the gap of 3.5 eV is HSE06's by our DFT code. These values leave out spin–orbit coupling, which hardly changes the ground state's gap.", "The remaining notes are on the crystal's structure and ground state.", "The gap in r²SCAN is typically 20 to 30% too narrow, by our tests."], "caution": "Some of these results are doubtful; see the notes after them.", "values": {"host_band_gap_eV": 3.54, "stable_charges": [3, 2, 1, -1, -3], "further_charges_may_be_stable": true, "transition_levels": [{"charges": "+3/+2", "above_valence_band_eV": 1.12, "below_conduction_band_eV": 2.42}, {"charges": "+2/+1", "above_valence_band_eV": 1.53, "below_conduction_band_eV": 2.01}, {"charges": "+1/-1", "above_valence_band_eV": 3.21, "below_conduction_band_eV": 0.34}, {"charges": "-1/-3", "above_valence_band_eV": 3.53, "below_conduction_band_eV": 0.02}]}, "structure": {"cell": {"a": 3.515, "c": 8.04}, "sites": [["Hf", "2d", "1/3", "2/3", 0.3358], ["C", "1a", 0, 0, 0], ["N", "2c", 0, 0, 0.1524], ["N", "2d", "1/3", "2/3", 0.6057]], "relaxed_in": "r²SCAN", "starting_structure": "a calculated one, made by putting other elements into a structure from the Materials Project or the Crystallography Open Database and relaxing it with the learned potential PET-OMat"}, "ground_state": {"method": "r²SCAN", "program": "our DFT code", "energy_above_hull_meV_per_atom": 0, "magnetic_order": "none"}, "notes_on_the_results": {"notes": ["Charges from +3 to −3 were calculated, in a supercell of 63 atoms whose images lie 10.1 Å apart. There, at one mean-value k-point, away from Γ, VASP relaxed 19 defect structures with PBEsol, and then, with r²SCAN, the best at each charge that the defect held. A relaxation stops, often at its first step in the second functional, once it is predicted to gain under 4 meV more in the first or 8 meV in the second, and that gain is counted. One that runs out of steps may have up to 50 meV left. The size correction (after Kumagai and Oba) uses a static permittivity of 16.9 to 18.3 by axis. Of two sites it is on the one that is lowest at a charge of +3, by 1.61 eV in PBEsol. Its other charges were started only there, and on another site its levels may differ.", "As the Fermi level rises through the gap, the defect's charge seems to go from +3 to +2, then +1, then −1, then −3. (+3/+2) lies 1.12 eV above the valence-band top and 2.42 eV below the conduction-band bottom. (+2/+1) lies 1.53 eV above the valence-band top and 2.01 eV below the conduction-band bottom. (+1/−1) lies 3.21 eV above the valence-band top and 0.34 eV below the conduction-band bottom. It takes more than one electron at once, but there the charge 0 lies 0.01 eV higher, so near that a negative U isn't shown. (−1/−3) lies 3.53 eV above the valence-band top and 0.02 eV below the conduction-band bottom. It takes more than one electron at once, but there the charge −2 lies 0.04 eV higher, so near that a negative U isn't shown.", "Counting from the valence-band top, the study from r²SCAN's energies, in the same gap, has (+3/+2) at 1.03 eV; (+2/+1) at 1.50 eV; (+1/0) at 3.13 eV; (0/−1) at 3.17 eV; (−1/−2) at 3.48 eV; (−2/−3) at 3.49 eV.", "At a charge of +3, its 4 nearest Hf (at first 2.08 to 2.17 Å away) move about 0.2 Å outwards. At a charge of +2, with one unpaired electron and 71% of the atoms' spin on three Hf, its 4 nearest Hf (at first 2.08 to 2.17 Å away) move about 0.1 Å outwards. At a charge of +1, its 4 nearest Hf (at first 2.08 to 2.17 Å away) move about 0.05 Å outwards. At a charge of −1, its 4 nearest Hf (at first 2.08 to 2.17 Å away) move about 0.05 Å inwards. At a charge of −3, its 4 nearest Hf (at first 2.08 to 2.17 Å away) move about 0.15 Å inwards.", "That near the conduction-band bottom, and at so high a charge, (−1/−3) may not lie in the gap at all, given the error of the correction for the cell's size.", "The study in r²SCAN has these doubts, which the hybrid hasn't tested. A separate search, for the crystal's doping limits, found this defect lower, with a formation energy at the valence-band top of 0.16 eV at a charge of +1 and 6.66 eV at −1, though perhaps on another site. So a stable charge or a level may be missing or wrong here.", "In r²SCAN another spin lay about as low at a charge of −2 and −3. The hybrid wasn't run with that spin, so such a charge may be more stable than it seems here.", "HSE06 often makes so wide a gap too narrow, by a few tenths of an eV or, in the widest, by over 2 eV, so levels may lie further from one edge or both than is given, and one just inside the true gap may be missed."]}, "run_times": {"this_property": ["Our DFT code, r²SCAN single point (7 atoms, 144 k-points): 6 s on 4 vCPUs (AMD EPYC).", "Our DFT code, HSE06 single point with band energies (7 atoms, 144 k-points, bands at 1 k-point): 23 s on 16 vCPUs (AMD EPYC).", "Our DFT code, r²SCAN single point with band energies (7 atoms, 243 k-points, bands at 4 k-points): 6 s on 4 vCPUs (AMD EPYC).", "Our DFT code, r²SCAN DFPT Γ-point phonons, permittivity and Born charges with their ground state (7 atoms, 144 k-points, further k-points of its own for the field's response): 16 s on 16 vCPUs (AMD EPYC).", "pydefect, finite-size charge corrections, 31 runs: 2 to 4 s each on 4 vCPUs, summing to 84 s.", "Its runs, timed or not, include those on the perfect crystal, and the semilocal search for the defect's structures."]}}